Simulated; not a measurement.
{"formula": "MoZn3", "space_group": "Cmmm", "property": "optical response and colour of a metal", "method": {"name": "r²SCAN", "program": "dft", "known_error": "In our tests on 21 metals, its reflectance near 633 nm missed the measured one by 4 percentage points in the median, but by 19 to 28 in copper, TiN and AuAl₂, and in an earlier test by 38 in VN."}, "notes": ["The spectrum is that of independent particles, without local fields or spin–orbit coupling. The free electrons' damping isn't calculated, but taken as 0.1 eV. The transitions between bands are smeared by 0.1 eV, and their lifetimes, which would smooth peaks and dips, are left out.", "A reflectance is a flat surface's at normal incidence, and the colour is that of its mirror reflection in daylight. They and ε are means over polarisations. The film is free-standing and has that mean ε, and the sunlight is AM1.5G. The sphere is far smaller than the wavelength, and a value for a range is a mean over photon energy.", "The lowest plasmon is taken as the first energy at which ε₁ rises through zero with an ε₂ under 2, or under 5 if that zero is sharp. The strongest peak of energy loss can lie far higher. Over 8 eV ε₁ often grazes zero, so the plasmon can be many eV wide, and another zero could have counted. Its energy hasn't been tested against measurement."], "structure": {"cell": {"a": 5.34, "b": 8.04, "c": 2.688}, "sites": [["Mo", "2a", 0, 0, 0], ["Zn", "2b", 0.5, 0, 0], ["Zn", "4f", 0.25, 0.25, 0.5]], "relaxed_in": "r²SCAN", "starting_structure": "a calculated one from the Alexandria database"}, "values": {"unscreened_plasma_energy_of_free_electrons_eV": 3.28, "least_unscreened_plasma_energy_over_polarisations_eV": 2.9, "polarisation_of_plasmon_and_onset": "along b", "lowest_plasmon_eV": 14.5, "interband_onset_eV": null, "reflectance_percent": {"450 nm": 51, "550 nm": 50, "633 nm": 52, "650 nm": 52}, "permittivity_at_633_nm": {"ε1": 6.4, "ε2": 22}, "interband_ε2": {"0.5 eV": 54, "0.75 eV": 39, "1 eV": 32, "1.25 eV": 35, "1.5 eV": 24, "2 eV": 21, "3 eV": 16, "5 eV": 12}, "colour_CIELAB": {"L*": 76, "a*": 1, "b*": 0, "C*": 1}, "sunlight_absorbed_by_an_opaque_piece_percent": 45, "daylight_through_a_10_nm_film_percent": 21, "width_of_hyperbolic_range_eV": 0.0, "absorption_of_a_small_sphere_in_water_um2_per_um3": {"400 to 700 nm": 12, "700 to 1350 nm": 4.6}, "mean_interband_ε2_from_800_to_2500_nm": 36}, "ground_state": {"method": "r²SCAN", "program": "dft", "energy_above_hull_meV_per_atom": 110, "magnetic_order": "none"}, "notes_on_the_results": {"notes": ["The free electrons' plasma energy is 3.28 eV (3.1 along a, 3.8 along b and 2.9 along c). The plasmon is given for light polarised along b, where the crystal conducts best. That polarisation's ε₁ first rises through zero at 0.63 eV, but with an ε₂ of 26 that is too damped to count as a plasmon. The lowest zero that is sharp, or has little loss, is the plasmon at 14.50 eV.", "Up to 8 eV, the mean ε₂ of the transitions between bands has a local peak of 54 at 0.5 eV. For light polarised along b, the ε₂ of the transitions between bands is already over 1 at 0.3 eV, the lowest energy that is looked at, so no onset is given. A clear window, in which it stays under 1 just above the plasmon, is looked for only where the plasmon lies under 5 eV.", "At 633 nm, depending on the polarisation, it reflects 50% along a, 53% along b and 52% along c, a contrast of 2 points by the unrounded values.", "The absorption of a small sphere of it in water has no strong, clear peak between 0.5 and 5 eV, but rises to 42 μm² per μm³ by 5 eV. The sphere's plasmon needs ε₁ near −3.5 and a small ε₂.", "From 0.31 eV to 1.88 eV, ε₁ is negative for one polarisation and positive for another, and that is the widest of several such stretches. But to count as hyperbolic it has to be larger in size than ε₂ in both, and no such range is 0.05 eV wide. Within that stretch it comes nearest at 0.48 eV, where ε is 26 + 47i along a, −22 + 31i along b and 4.0 + 112i along c.", "The remaining notes are on the crystal's structure and ground state.", "The crystal lies 110 meV per atom above another structure of this formula, one from OQMD in space group Pm-3m."]}, "run_times": {"this_property": ["r²SCAN single point with independent-particle optics (4 atoms, 1,024 k-points, 50 bands, k·p interpolation between the k-points): 93 s on 4 vCPUs (Intel Xeon)."]}}